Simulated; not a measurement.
{"property": "adsorption energy", "adsorbate": "SiHCl3", "adsorbate_name": "trichlorosilane", "adsorbate_formula": "HCl3Si", "surface": "a free monolayer of MoS₂", "series": ["Adsorption of the chlorosilanes on a free monolayer of MoS₂, changing the number of Cl", "Adsorption of SiHCl3 on layered materials, changing the material"], "definition": "The energy of the slab with one adsorbate, less those of the relaxed clean slab and the free adsorbate, so that a negative one means binding. It has no zero-point, thermal or spin–orbit term.", "method": "Plane-wave PAW DFT, with a dipole correction and Gaussian smearing of 0.01 eV, extrapolated to none. r²SCAN+rVV10 relaxed the slabs at a cutoff of 570 eV with a shifted 2×2 mesh. rev-vdW-DF2, RPBE-D3, HSE06-D3 and ωB97M-V are self-consistent single points on those structures, at 510 eV (570 for ωB97M-V). D3 is the dftd3 library's, with zero damping for RPBE and Becke–Johnson damping for HSE06. The free adsorbate is in a box, at Γ. The DFT code's cutoffs are the middle of a smooth edge, and its single points have its search for lower electronic states. The slab's runs have no spin, and that with the adsorbate was tested for a magnetic state.", "slab": "The sheet has the bulk crystal's lattice, and one atom is held so that it can't drift. Its cell has 32 S and 16 Mo, and one adsorbate on one side, which is 0.72 per nm².", "search": "The learned potential PET-MAD with D3 and another learned potential proposed poses from 208 starts and 48 further moves. DFT took a few steps in 10 trials, and went on to relax 4. The search was for the whole molecule, and didn't look for its reactions, whose products may lie much lower. Starts were put in contact, so a barrier may lie between the gas and a structure here.", "known_errors": "Against 9 measured energies of hydrocarbons, N₂ and CO on graphite or graphene, r²SCAN+rVV10 passed our check. It missed them by 0.01 eV on average (3% of their mean), and changes between like cases by 0.02 eV (7%). The other methods' errors in the energies were 6% in rev-vdW-DF2 and 6% in RPBE-D3. None of those adsorbates had Cl or Si, so this case counts as unchecked. In 76 adsorptions of molecules on silicon and, less often, its oxide and nitride, mostly weak ones, the mean differences from our values corrected to CCSD(T) were 8% (0.05 eV) for r²SCAN+rVV10, 10% for rev-vdW-DF2, 12% for ωB97M-V, 15% for RPBE-D3 and 17% for HSE06-D3. In 70 random cases, two searches that were at least as thorough as this one differed by over 0.05 eV in five (by up to 1.2 eV, or about 50%), and in a sixth only one of them found a minimum with the molecule whole. So a lower structure is missed in a few per cent or more. In 25 cases, 1.3 to 2 times the area moved the energy by 0.02 eV on average (1%), and 0.19 at most. In 27 cases on nine crystalline faces, a slab half as thick again moved it by 0.01 eV on average (1%) and 0.08 at most, but on rutile TiO₂(110) the thickness moved it by up to 0.3 eV (12%).", "adsorption_energy_eV": {"r²SCAN+rVV10": -0.36, "rev-vdW-DF2": -0.36, "RPBE-D3": -0.4, "HSE06-D3": -0.59, "ωB97M-V": -0.46}, "agreement": "The 5 functionals agree on the sign. They span 0.23 eV, or 64% of r²SCAN+rVV10's value.", "in_r²SCAN+rVV10": {"geometry": {"about": "A bond here is a distance within 0.4 Å of the sum of two covalent radii, or 0.3 Å with H.", "binding": "No atom of it is within bonding distance of the surface, and it has no ordinary hydrogen bond.", "pair_that_comes_nearest_to_a_bond_ang": {"adsorbate Cl to surface S": 3.72}, "height_of_its_lowest_Cl_over_the_outermost_S_ang": 3.28, "its_most_changed_bonds_free_and_adsorbed_ang": {"Si–Cl": [[2.03, 2.031], [2.03, 2.031], [2.03, 2.031]], "Si–H": [[1.466, 1.466]]}, "largest_move_in_the_slab_but_for_H_ang": {"S": 0.0}, "shortest_distance_to_its_periodic_images_ang": 9.37}, "parts_of_the_energy_eV": {"straining_the_slab": 0.0, "straining_the_adsorbate": 0.0, "joining_the_two_in_those_shapes": -0.36}, "rVV10's_term_within_the_whole_eV": -0.29, "bader_charges_e": {"net_on_the_adsorbate's_atoms": 0.0}, "dipole_of_the_free_adsorbate_debye": 0.76, "shift_of_the_vacuum_level_on_adsorption_eV": -0.24, "vibrations": {"about": "Harmonic and unscaled. The slab is fixed. Modes against the surface are rough, and those under 100 cm⁻¹ aren't listed.", "free_per_cm": [2303, 805, 803, 595, 593, 489, 250, 173, 173], "adsorbed_per_cm": [2299, 799, 799, 588, 588, 487, 248, 173, 172], "change_of_zero_point_energy_on_adsorption_eV": 0.01}, "structure": {"about": "In Å, from the slab's nearest atom, with z along the outward normal.", "cell_ang": [[12.693, 0.0, 0.0], [-6.346, 10.992, 0.0], [0.0, 0.0, 24.0]], "adsorbate": ["Si 0.00 -3.67 3.95", "H 0.00 -3.66 5.42", "Cl 1.66 -4.63 3.28", "Cl 0.01 -1.75 3.28", "Cl -1.66 -4.62 3.28"], "nearest_atoms_of_the_slab": ["S 0.00 0.00 0.00", "S 3.17 -5.50 0.00", "S -3.17 -5.50 0.00", "S 1.59 -2.75 0.00", "S -1.59 -2.75 0.00", "S 0.00 -5.50 0.00", "Mo 0.00 -1.83 -1.55", "Mo 1.59 -4.58 -1.55", "Mo -1.59 -4.58 -1.55", "S 3.17 0.00 0.00"]}}, "orbital_levels_from_the_vacuum_eV": {"about": "A thin slab's edges differ from a thick crystal's, and may be those of either face. An empty level within 1.2 eV of the vacuum is left out.", "r²SCAN+rVV10": {"clean_slab_over_the_whole_zone": {"highest_filled": -6.16, "lowest_empty": -4.4}, "free_adsorbate": {"highest_filled": -8.33}, "clean_slab_on_the_mesh": {"highest_filled": -6.19, "lowest_empty": -4.34}, "with_the_adsorbate_on_the_mesh": {"highest_filled": -5.93, "lowest_empty": -4.1, "shares_of_those_on_the_adsorbate": [0.01, 0.0]}}, "HSE06": {"clean_slab_over_the_whole_zone": {"highest_filled": -6.38, "lowest_empty": -4.23}, "free_adsorbate": {"highest_filled": -9.01}, "clean_slab_on_the_mesh": {"highest_filled": -6.44, "lowest_empty": -4.16}, "with_the_adsorbate_on_the_mesh": {"highest_filled": -6.2, "lowest_empty": -3.92, "shares_of_those_on_the_adsorbate": [0.0, 0.0]}}}, "runs_below": "They are those on the slab with its adsorbate, and any that ran out of memory. The references' had like inputs, and are left out with their warnings. The first steps were stopped after six on purpose, which the DFT code can call a failure.", "run_times": ["relaxations with a learned potential, and not DFT (53 atoms): 3 s on one shared H100.", "search for poses with the learned potential PET-MAD-S 1.6.0 and D3 (53 atoms): 394 s on 16 vCPUs (AMD EPYC).", "r²SCAN+rVV10 first steps from several poses in the DFT code, 3 runs (53 atoms): 241 to 515 s each on 8 vCPUs (AMD EPYC).", "r²SCAN+rVV10 relaxation, 3 runs (53 atoms): 52 to 60 s each on 8 vCPUs (AMD EPYC).", "r²SCAN+rVV10 forces at displaced structures, for vibrations, in the DFT code (53 atoms): 1,240 s on 8 vCPUs (AMD EPYC).", "r²SCAN+rVV10 single point, 2 runs (53 atoms): 569 to 776 s each on 8 vCPUs (AMD EPYC).", "rev-vdW-DF2 and RPBE single points (53 atoms): 85 s on 8 vCPUs (AMD EPYC).", "HSE06 single point (53 atoms): 18 s on one H200.", "ωB97M-V single point (53 atoms): 40 s on one H200."]}